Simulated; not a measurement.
{"formula": "La4CoZn3", "space_group": "P4/mmm", "property": "optical response and colour of a metal", "method": {"name": "r²SCAN", "program": "dft", "known_error": "In our tests on 21 metals, its reflectance near 633 nm missed the measured one by 4 percentage points in the median, but by 19 to 28 in copper, TiN and AuAl₂, and in an earlier test by 38 in VN."}, "notes": ["The spectrum is that of independent particles, without local fields or spin–orbit coupling. The free electrons' damping isn't calculated, but taken as 0.1 eV. The transitions between bands are smeared by 0.1 eV, and their lifetimes, which would smooth peaks and dips, are left out.", "A reflectance is a flat surface's at normal incidence, and the colour is that of its mirror reflection in daylight. They and ε are means over polarisations. The film is free-standing and has that mean ε, and the sunlight is AM1.5G. The sphere is far smaller than the wavelength, and a value for a range is a mean over photon energy. The dip is the lowest clear local minimum from 390 to 750 nm, and its place is only rough.", "These are the figures of the magnetic order that is given, and can change much with that order. The plasma energy and colour can be far off if the moments are false. r²SCAN misplaces the f levels of La, so the transitions from or to them are unreliable.", "The lowest plasmon is taken as the first energy at which ε₁ rises through zero with an ε₂ under 2, or under 5 if that zero is sharp. The strongest peak of energy loss can lie far higher. Over 8 eV ε₁ often grazes zero, so the plasmon can be many eV wide, and another zero could have counted. Its energy hasn't been tested against measurement.", "The remaining notes are on the crystal's structure and ground state.", "r²SCAN puts the magnetic metals Cr, Fe and Co too low in energy beside many of their compounds, so one that has been made can seem unstable, most of all where that element is among its competing phases.", "r²SCAN can give a metal moments that are too large, or that the real one lacks, and can choose the wrong order."], "values": {"unscreened_plasma_energy_of_free_electrons_eV": 3.59, "least_unscreened_plasma_energy_over_polarisations_eV": 2.65, "polarisation_of_plasmon_and_onset": "across c", "lowest_plasmon_eV": 11.83, "interband_onset_eV": null, "reflectance_percent": {"450 nm": 60, "550 nm": 59, "633 nm": 55, "650 nm": 56}, "permittivity_at_633_nm": {"ε1": -1.5, "ε2": 20}, "dip_in_reflectance": {"wavelength_nm": 620, "reflectance_percent": 55}, "interband_ε2": {"0.5 eV": 78, "0.75 eV": 45, "1 eV": 29, "1.25 eV": 24, "1.5 eV": 24, "2 eV": 20, "3 eV": 9.8, "5 eV": 6.0}, "plasmonic_quality_−ε1/ε2_at_633_nm": 0.07, "colour_CIELAB": {"L*": 81, "a*": -3, "b*": -1, "C*": 3}, "sunlight_absorbed_by_an_opaque_piece_percent": 39, "daylight_through_a_10_nm_film_percent": 21, "width_of_hyperbolic_range_eV": 0.0, "absorption_of_a_small_sphere_in_water_um2_per_um3": {"400 to 700 nm": 18, "700 to 1350 nm": 5.8}, "mean_interband_ε2_from_800_to_2500_nm": 36}, "structure": {"cell": {"a": 3.695, "c": 15.022}, "sites": [["La", "2g", 0, 0, 0.115], ["La", "2g", 0, 0, 0.3732], ["Co", "1c", 0.5, 0.5, 0], ["Zn", "1d", 0.5, 0.5, 0.5], ["Zn", "2h", 0.5, 0.5, 0.2455]], "relaxed_in": "r²SCAN", "starting_structure": "a calculated one from the Alexandria database"}, "ground_state": {"method": "r²SCAN", "program": "dft", "energy_above_hull_meV_per_atom": 34, "magnetic_order": "ferromagnetic"}, "notes_on_the_results": {"notes": ["The free electrons' plasma energy is 3.59 eV (4.0 across c and 2.7 along c). The plasmon is given for light polarised across c, where the crystal conducts best. With the transitions between bands, the lowest plasmon lies at 11.83 eV, where that polarisation's ε₁ rises through zero and ε₂, with the free electrons' part, is 0.41.", "For light polarised across c, the ε₂ of the transitions between bands is already over 1 at 0.3 eV, the lowest energy that is looked at, so no onset is given. A clear window, in which it stays under 1 just above the plasmon, is looked for only where the plasmon lies under 5 eV.", "The absorption of a small sphere of it in water has no strong, clear peak between 0.5 and 5 eV, but rises to 85 μm² per μm³ by 5 eV. The sphere's plasmon needs ε₁ near −3.5 and a small ε₂.", "From 0.3 eV, the lowest energy that is looked at, to 0.43 eV, ε₁ is negative for one polarisation and positive for another. But to count as hyperbolic it has to be larger in size than ε₂ in both, and no such range is 0.05 eV wide. Within that stretch it comes nearest at 0.34 eV, where ε is −110 + 110i across c and 25 + 157i along c."]}, "run_times": {"this_property": ["r²SCAN single point with independent-particle optics (8 atoms, 484 k-points, 242-point k-mesh for the optics, 161 bands, k·p interpolation between the k-points, spin-polarised): 4.5 min on 4 vCPUs (Intel Xeon)."]}}